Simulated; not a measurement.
{"series": "Capture at the levels of v_In–v_O in crystalline InGaZnO₄, with Ga and Zn ordered in rows", "what_changes": "the charge", "about": "These values are gathered from the members' own records, and the series may have further members that aren't given here. A pair of members is compared in the methods that have both. The methods disagree on it if two put it in opposite orders, each by more than any stated margin, and it's otherwise too close to tell if one is within that margin. Signs are counted likewise. A percentage is null where the mean size is within the margin. Agreement between methods doesn't show that they're right.", "quantities": [{"quantity": "the level above the valence band, in eV", "methods_and_checks": ["DFT, in supercells of 120 to 224 sites, with the screened hybrid HSE06, r²SCAN with 1/ε∞ of exact exchange (DD-r²SCAN), the middle-range hybrid HISS and plain r²SCAN. Each has its own band edges and its own curves, along the line between the two charges' minima. A small v is a vacancy. HSE06's levels passed their lab check, missing 55 measured ones, mostly in Si, Ge and GaN, by 0.13 eV on average (10% of the gap), while HISS's and r²SCAN's failed it. HSE06's differences within a host missed by 0.14 eV, nearly their own mean size, its only three in oxides were about 0.4 eV too shallow, and no gate oxide or silicon nitride was checked."], "members": [{"member": "(+1/0)", "note": "It lies on site 2 of In's 2 kinds (6 O at a mean 2.19 Å in the crystal) and site 4 of O's 4 kinds (3 In and 1 Zn at a mean 2.12 Å in the crystal). +1 is never the stable charge. Its own record has further notes.", "HSE06": 0.43, "DD-r²SCAN": 1.09}, {"member": "(0/-1)", "note": "It lies on site 2 of In's 2 kinds (6 O at a mean 2.19 Å in the crystal) and site 4 of O's 4 kinds (3 In and 1 Zn at a mean 2.12 Å in the crystal).", "HSE06": 1.11, "DD-r²SCAN": 1.79, "HISS": 1.7, "r²SCAN": 0.31}]}, {"quantity": "the mean of the two charges' relaxation energies, in eV", "methods_and_checks": ["DFT, in supercells of 120 to 224 sites, with the screened hybrid HSE06, r²SCAN with 1/ε∞ of exact exchange (DD-r²SCAN), the middle-range hybrid HISS and plain r²SCAN. Each has its own band edges and its own curves, along the line between the two charges' minima. A small v is a vacancy. These missed their lab check: 20 in HSE06, mostly in GaN, were too large by 0.17 eV on average (53% of their mean), as an offset and not a factor, though changes within a host were good to 28%."], "members": [{"member": "(+1/0)", "note": "It lies on site 2 of In's 2 kinds (6 O at a mean 2.19 Å in the crystal) and site 4 of O's 4 kinds (3 In and 1 Zn at a mean 2.12 Å in the crystal). +1 is never the stable charge. Its own record has further notes. HSE06's and DD-r²SCAN's rest on an extended curve.", "HSE06": 1.15, "DD-r²SCAN": 1.37, "HISS": 1.48}, {"member": "(0/-1)", "note": "It lies on site 2 of In's 2 kinds (6 O at a mean 2.19 Å in the crystal) and site 4 of O's 4 kinds (3 In and 1 Zn at a mean 2.12 Å in the crystal). HSE06's and r²SCAN's rest on an extended curve.", "HSE06": 1.13, "DD-r²SCAN": 1.23, "HISS": 1.32, "r²SCAN": 0.54}], "agreement": {"margin": 0.03, "all methods": {"on_each_member's_sign": {"agree": 2, "disagree": 0}, "on_each_pair's_order": {"agree": 0, "disagree": 0}}, "DD-r²SCAN against HSE06": {"on_each_member's_sign": {"agree": 2, "disagree": 0}, "on_each_pair's_order": {"agree": 0, "disagree": 0}, "mean_difference": 0.16, "mean_absolute_difference_as_percent_of_the_mean_size": 14.0, "mean_absolute_difference_in_changes_between_members_as_percent_of_their_mean_size": null}, "HISS against HSE06": {"on_each_member's_sign": {"agree": 2, "disagree": 0}, "on_each_pair's_order": {"agree": 0, "disagree": 0}, "mean_difference": 0.26, "mean_absolute_difference_as_percent_of_the_mean_size": 22.8, "mean_absolute_difference_in_changes_between_members_as_percent_of_their_mean_size": null}}}, {"quantity": "the classical barrier to capturing an electron, in eV, where the level is in the gap and the curves give one under 2.5", "methods_and_checks": ["DFT, in supercells of 120 to 224 sites, with the screened hybrid HSE06, r²SCAN with 1/ε∞ of exact exchange (DD-r²SCAN), the middle-range hybrid HISS and plain r²SCAN. Each has its own band edges and its own curves, along the line between the two charges' minima. A small v is a vacancy. These missed their lab check: half of 16 in HSE06 were 0.12 to 2.3 eV where the measured activation energy is under 0.09, so a high one doesn't show that the real capture is slow."], "members": [{"member": "(+1/0)", "note": "It lies on site 2 of In's 2 kinds (6 O at a mean 2.19 Å in the crystal) and site 4 of O's 4 kinds (3 In and 1 Zn at a mean 2.12 Å in the crystal). +1 is never the stable charge. Its own record has further notes. HSE06's is 0.3 to 0.5, by where the extension begins. DD-r²SCAN's and HISS's rest on an extended curve. In HSE06 the range of the electron's barrier includes an extension from a point at which two orbitals seem to mix, which tends to be too high."}, {"member": "(0/-1)", "note": "It lies on site 2 of In's 2 kinds (6 O at a mean 2.19 Å in the crystal) and site 4 of O's 4 kinds (3 In and 1 Zn at a mean 2.12 Å in the crystal).", "HSE06": 0.09}]}, {"quantity": "the classical barrier to capturing a hole, in eV, where the level is in the gap and the curves give one under 2.5", "methods_and_checks": ["DFT, in supercells of 120 to 224 sites, with the screened hybrid HSE06, r²SCAN with 1/ε∞ of exact exchange (DD-r²SCAN), the middle-range hybrid HISS and plain r²SCAN. Each has its own band edges and its own curves, along the line between the two charges' minima. A small v is a vacancy. These missed their lab check: half of 16 in HSE06 were 0.12 to 2.3 eV where the measured activation energy is under 0.09, so a high one doesn't show that the real capture is slow."], "members": [{"member": "(+1/0)", "note": "It lies on site 2 of In's 2 kinds (6 O at a mean 2.19 Å in the crystal) and site 4 of O's 4 kinds (3 In and 1 Zn at a mean 2.12 Å in the crystal). +1 is never the stable charge. Its own record has further notes. DD-r²SCAN's rests on an extended curve.", "DD-r²SCAN": 0.01, "HISS": 0.04}, {"member": "(0/-1)", "note": "It lies on site 2 of In's 2 kinds (6 O at a mean 2.19 Å in the crystal) and site 4 of O's 4 kinds (3 In and 1 Zn at a mean 2.12 Å in the crystal). HSE06's, DD-r²SCAN's, HISS's and r²SCAN's rest on an extended curve.", "HSE06": 0.0, "HISS": 0.04, "r²SCAN": 0.02}]}]}